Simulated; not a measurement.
{"formula": "Hf2AlC", "space_group": "P6_3/mmc", "property": "vacancy", "of": {"defect": "C vacancy", "charge": 0}, "method": {"name": "r²SCAN supercell, relaxed in a fixed cell", "program": "dft", "known_error": "In 25 pure metals the vacancy's energy was 0.3 eV from the measured one on average and up to 1.1 eV off; no alloy or metallic compound was checked, and of magnetic compounds only two oxides, whose O vacancies were 0.3 and 0.9 eV too high."}, "notes": ["It is in a supercell of 72 atoms that repeats every 9.8 Å.", "Its cell was run without spin, so no moment was looked for.", "In the compound the chemical potential of C is at most its element's, and wherever it is lower, the vacancy costs less by as much.", "The values leave out spin–orbit coupling."], "values": {"formation_energy_with_its_atom_put_in_its_element_eV": 3.58, "the_same_with_no_atom_moved_eV": 3.69, "element_as": "graphite (space group P6_3/mmc)", "change_of_net_moment_muB": null}, "structure": {"cell": {"a": 3.264, "c": 14.344}, "sites": [["Hf", "4f", "1/3", "2/3", 0.587], ["Al", "2c", "1/3", "2/3", 0.25], ["C", "2a", 0, 0, 0]], "relaxed_in": "r²SCAN", "starting_structure": "a calculated one from the Open Quantum Materials Database"}, "ground_state": {"method": "r²SCAN", "program": "dft", "energy_above_hull_meV_per_atom": 24, "magnetic_order": "none"}, "notes_on_the_results": {"notes": ["Relaxing moves the nearest atoms: 6 Hf by 0.05 Å outwards.", "A learned potential (PET-OMat) gave DFT its first guess, and found no other low minimum by pushing the atoms around this vacancy."]}, "run_times": {"this_property": ["The learned potential PET-OMat, relaxations of a supercell with a vacancy (71 atoms, 1 defect position): 32 s on 16 vCPUs (Intel Xeon).", "r²SCAN relaxation in a fixed cell, 2 runs (18 k-points): 29 s (72 atoms, 3 steps) and 36 s (71 atoms, 4 steps) on 16 vCPUs (Intel Xeon).", "r²SCAN single point, 2 runs (8 atoms): 12 s (162 k-points) and 34 s (1,296 k-points) on 4 vCPUs (Intel Xeon).", "r²SCAN single point, 2 runs (71 atoms): 32 s (18 k-points) and 1.9 min (144 k-points) on 16 vCPUs (Intel Xeon).", "Together these used 68 vCPU-minutes.", "Its runs, timed or not, include those on the perfect crystal, but not any shared ones behind its element's energy."]}}